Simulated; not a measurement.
{"material": "amorphous SiO₂/largely crystalline HfO₂ with an oxide layer of 75% Ce and 25% Nb", "family": "dipole layers between amorphous silica and largely crystalline hafnia", "design": {"dopant": "Nb", "codopant": "Ce", "share": 75}, "added_cations_1e14_per_cm2": {"Ce": 5.44, "Nb": 1.81}, "method": "Learned potentials made this structure. NEP89 quenched the two films, and PET-MAD relaxed them, and then, with every mass set to 25 u, melted the middle of the stack at 5000 K, held it at 3200 K for 4.5 ps, cooled it to 1400 K in 9 ps and then to 100 K, and relaxed it. r²SCAN at 500 eV (PAW, Γ point, dipole correction) then relaxed it for up to 12 steps, towards 0.12 eV/Å. Atoms tagged 0 stayed where the potentials put them, and those tagged 2 moved as one body. The undoped stacks' and crystalline oxides' values were calculated beforehand in the DFT code, with the same PAW files. A threshold shift is the vacuum step of a blank, which is the same stack with a layer of HfO₂, less this stack's.", "check_against_measurements": "This method missed its check: for six elements, differences between mean shifts were 0.32 V off, where 0.25 was allowed and predicting no change gives 0.44. That supports a large change's direction, and not its size. The other quantities are unchecked. No measured shift was compared for Ce. No measured shift was compared for Nb.", "limits": "There is no silicon channel, gate metal or fixed charge, and the layer was put at the interface by hand. The potentials have no explicit long-range electrostatics. PET-MAD's energies favour large dipoles more than r²SCAN's do, so it probably exaggerates differences between layers. The slab's free faces can set its gap. The melt's height is fixed by an assumed volume for each oxide, which the added thickness mostly repeats.", "note": "This is one small glass. Its step scatters from glass to glass by 0.6 to 1.2 V, depending on the layer, so only the mean of many is a prediction. A state's shares are as the DFT code divides it among the atoms, and another division would give other shares.", "zero_of_the_shifts": "The blank only adds HfO₂ to HfO₂, which should shift nothing, yet its vacuum step lies 0.26 ± 0.05 V from that of the stack with no layer, for an unknown cause. So the zero of these shifts is unsure by about that much, and those from the blank were mostly more negative than the measured ones.", "threshold_shift_of_all_cells_V": {"mean": -0.548, "standard_error": 0.058, "cells": 121, "mean_from_the_stack_with_no_layer": -0.285}, "r2SCAN": {"vacuum_step_hafnia_less_silica_eV": -0.432, "slab_gap_eV": 1.255, "highest_filled_state_shares": {"Si": 0.0, "O": 0.95, "Hf": 0.04, "Ce": 0.0, "Nb": 0.0}, "lowest_empty_state_shares": {"Si": 0.0, "O": 0.04, "Hf": 0.0, "Ce": 0.96, "Nb": 0.0}, "threshold_shift_V": -0.808, "largest_force_left_eV_per_angstrom": 0.088, "dopants": {"Ce": {"effective_coordination_number": 5.15, "oxygen_bond_angstrom": 2.23, "share_of_its_oxygens_on_Si": 0.3, "share_of_its_oxygens_on_Hf": 0.7}, "Nb": {"effective_coordination_number": 5.44, "oxygen_bond_angstrom": 1.971, "share_of_its_oxygens_on_Si": 0.08, "share_of_its_oxygens_on_Hf": 0.92}}, "Si_O_Si_bridges": 43, "oxygens_on_one_Si": 10, "O_O_bonds": 0}, "structure_from_the_learned_potentials": {"cell_angstrom": [10.5, 10.5, 30.0], "elements": "Si Si O O O O Si Si O Si Si Si O O Si O O O O O Si Si Si O Si Si O O Si Si O Si O O O O O Si Si O O O O O O O O O O O Si O Si O O O Si O O O Si O O O O O O O O Si Si O O O O O Hf Hf Hf O O O Hf O O O O O Hf O Hf O Hf O O O O Hf O O Hf O Hf Hf Hf O O Hf Hf O Hf O O O O O Hf O O O O O Hf Hf Hf O Hf O Hf O O O O O O Hf O O O O O Hf O Hf Ce Ce O O O O Ce O Ce Nb O Ce O O O O O Nb O O O O O Ce O", "tags": "1110111010001000001010101001111100010000111001100100101001011110011001011121111112121222212121211222122211121122221211122121211222111122222211211111111111111111111111111", "positions_angstrom": [[1.489, 1.614, 10.956], [7.997, 1.15, 9.391], [1.861, 5.711, 9.786], [2.651, 1.291, 7.434], [4.568, 8.045, 12.717], [8.698, 0.694, 13.304], [3.652, 9.337, 12.711], [8.625, 1.405, 6.324], [7.631, 8.53, 13.339], [2.862, 2.906, 7.364], [1.826, 6.92, 8.717], [10.411, 3.842, 6.275], [5.076, 2.75, 12.624], [6.499, 3.457, 7.598], [7.624, 4.631, 7.642], [4.256, 3.054, 6.443], [7.015, 5.874, 6.818], [8.949, 10.359, 5.902], [9.118, 6.719, 12.046], [7.37, 8.236, 5.776], [9.58, 0.391, 11.992], [3.783, 0.12, 7.471], [2.361, 4.209, 10.083], [3.461, 9.398, 6.44], [8.432, 8.196, 11.93], [7.291, 8.768, 8.982], [8.755, 1.414, 7.968], [7.163, 5.614, 13.431], [8.585, 5.365, 12.747], [7.37, 3.996, 10.435], [9.666, 9.265, 11.84], [4.818, 4.249, 12.03], [2.096, 7.242, 5.571], [6.136, 8.044, 8.092], [7.091, 1.838, 5.838], [4.487, 1.289, 16.62], [9.135, 4.276, 7.187], [0.604, 6.722, 6.058], [6.324, 7.329, 6.629], [3.176, 3.6, 8.823], [3.02, 1.647, 11.455], [1.624, 6.375, 13.046], [7.2, 2.453, 9.962], [7.843, 4.937, 9.206], [9.776, 2.42, 5.693], [7.578, 8.191, 10.501], [1.553, 8.38, 9.35], [1.421, 3.504, 6.858], [3.222, 7.095, 7.894], [8.436, 4.147, 11.659], [3.409, 7.758, 6.416], [8.639, 8.682, 8.023], [3.93, 1.613, 12.793], [4.869, 7.239, 5.907], [4.607, 0.145, 12.862], [10.0, 7.893, 5.793], [8.78, 8.806, 6.375], [1.444, 0.468, 9.807], [7.026, 10.352, 9.23], [5.936, 4.573, 10.934], [9.94, 5.162, 15.539], [3.003, 1.801, 14.087], [1.175, 3.135, 10.441], [5.224, 0.85, 7.247], [3.758, 9.966, 8.932], [10.154, 3.596, 15.979], [3.323, 4.306, 11.381], [0.204, 5.249, 5.438], [0.657, 6.54, 7.676], [2.416, 9.661, 9.834], [5.748, 2.313, 6.726], [9.077, 0.904, 10.549], [6.36, 0.744, 18.699], [8.39, 4.383, 19.212], [7.849, 2.446, 24.557], [0.597, 0.628, 18.6], [1.392, 7.7, 14.426], [5.03, 4.501, 20.456], [4.764, 7.669, 20.43], [3.474, 1.062, 19.204], [7.055, 3.716, 16.113], [2.599, 5.95, 24.55], [7.405, 9.14, 18.936], [10.29, 2.448, 24.5], [0.476, 3.393, 18.537], [7.851, 5.944, 24.552], [2.592, 9.449, 24.554], [10.244, 7.701, 22.543], [8.995, 7.697, 24.129], [3.229, 6.947, 15.093], [6.408, 9.445, 23.029], [8.772, 2.244, 20.551], [8.996, 0.694, 24.132], [4.952, 6.352, 18.805], [7.522, 4.192, 22.74], [6.897, 0.722, 15.295], [6.213, 6.035, 20.96], [3.742, 0.696, 24.13], [4.995, 0.695, 22.545], [7.524, 0.693, 22.744], [2.296, 5.803, 19.56], [4.995, 7.694, 22.543], [3.743, 7.698, 24.127], [3.745, 4.197, 24.131], [10.204, 0.684, 20.492], [5.762, 3.792, 18.62], [0.836, 2.432, 20.95], [1.159, 5.95, 23.024], [8.672, 9.853, 14.96], [5.313, 9.023, 18.175], [6.409, 5.944, 23.028], [7.523, 7.697, 22.742], [4.995, 4.196, 22.546], [10.246, 0.696, 22.544], [6.252, 9.31, 20.748], [10.292, 5.949, 24.497], [2.302, 9.878, 19.172], [8.831, 9.98, 19.856], [7.744, 7.255, 18.867], [2.273, 7.701, 22.735], [2.274, 0.7, 22.738], [0.663, 5.63, 20.625], [6.408, 2.442, 23.03], [7.387, 2.566, 19.135], [1.156, 9.45, 23.024], [5.946, 2.465, 20.83], [5.019, 0.55, 20.361], [10.287, 9.45, 24.499], [1.159, 2.449, 23.026], [2.598, 2.449, 24.555], [10.195, 8.643, 14.817], [1.092, 9.729, 20.793], [5.829, 6.74, 16.204], [0.826, 5.981, 15.501], [5.034, 9.445, 24.497], [8.996, 4.194, 24.127], [5.04, 2.445, 24.503], [5.041, 5.949, 24.503], [7.844, 9.446, 24.562], [2.274, 4.199, 22.74], [3.622, 6.066, 21.024], [10.077, 3.923, 20.369], [10.245, 4.195, 22.541], [2.975, 0.345, 15.606], [8.158, 2.58, 15.084], [3.882, 7.428, 17.125], [8.808, 5.934, 16.336], [4.732, 9.428, 15.597], [9.747, 0.883, 15.722], [7.664, 9.446, 16.84], [3.433, 3.241, 17.637], [3.758, 9.482, 20.622], [5.767, 7.067, 14.114], [5.855, 10.425, 16.696], [3.63, 4.01, 15.682], [2.549, 4.818, 14.204], [2.632, 5.445, 17.631], [8.651, 1.991, 17.676], [2.816, 9.34, 11.348], [4.593, 5.24, 13.278], [2.726, 7.781, 19.135], [0.057, 2.015, 17.318], [0.515, 1.144, 12.158], [2.434, 9.502, 17.06], [1.856, 1.783, 16.547], [9.548, 4.799, 13.939], [3.222, 3.935, 19.697], [7.153, 5.652, 17.725], [2.535, 9.432, 13.952]]}, "structure_after_r2SCAN": {"cell_angstrom": [10.5, 10.5, 30.0], "elements": "Si Si O O O O Si Si O Si Si Si O O Si O O O O O Si Si Si O Si Si O O Si Si O Si O O O O O Si Si O O O O O O O O O O O Si O Si O O O Si O O O Si O O O O O O O O Si Si O O O O O Hf Hf Hf O O O Hf O O O O O Hf O Hf O Hf O O O O Hf O O Hf O Hf Hf Hf O O Hf Hf O Hf O O O O O Hf O O O O O Hf Hf Hf O Hf O Hf O O O O O O Hf O O O O O Hf O Hf Ce Ce O O O O Ce O Ce Nb O Ce O O O O O Nb O O O O O Ce O", "tags": "1110111010001000001010101001111100010000111001100100101001011110011001011121111112121222212121211222122211121122221211122121211222111122222211211111111111111111111111111", "positions_angstrom": [[1.516, 1.589, 10.949], [8.013, 1.133, 9.392], [1.88, 5.708, 9.785], [2.651, 1.291, 7.434], [4.687, 7.919, 12.585], [8.753, 0.593, 13.288], [3.772, 9.212, 12.609], [8.625, 1.405, 6.324], [7.715, 8.415, 13.286], [2.862, 2.906, 7.364], [1.826, 6.92, 8.717], [10.411, 3.842, 6.275], [5.132, 2.664, 12.535], [6.499, 3.457, 7.598], [7.624, 4.631, 7.642], [4.256, 3.054, 6.443], [7.015, 5.874, 6.818], [8.949, 10.359, 5.902], [9.198, 6.643, 11.959], [7.37, 8.236, 5.776], [9.625, 0.333, 11.96], [3.783, 0.12, 7.471], [2.374, 4.204, 10.092], [3.461, 9.398, 6.44], [8.504, 8.123, 11.867], [7.291, 8.768, 8.982], [8.755, 1.414, 7.968], [7.311, 5.532, 13.425], [8.706, 5.285, 12.696], [7.412, 3.966, 10.418], [9.721, 9.212, 11.765], [4.873, 4.177, 11.986], [2.096, 7.242, 5.571], [6.136, 8.044, 8.092], [7.091, 1.838, 5.838], [4.644, 1.038, 16.541], [9.135, 4.276, 7.187], [0.604, 6.722, 6.058], [6.324, 7.329, 6.629], [3.176, 3.6, 8.823], [3.054, 1.6, 11.423], [1.744, 6.191, 12.964], [7.212, 2.434, 9.94], [7.843, 4.937, 9.206], [9.776, 2.42, 5.693], [7.599, 8.157, 10.478], [1.531, 8.385, 9.314], [1.421, 3.504, 6.858], [3.222, 7.095, 7.894], [8.51, 4.076, 11.61], [3.409, 7.758, 6.416], [8.639, 8.682, 8.023], [4.021, 1.495, 12.714], [4.869, 7.239, 5.907], [4.719, 0.034, 12.698], [10.0, 7.893, 5.793], [8.78, 8.806, 6.375], [1.445, 0.447, 9.801], [7.026, 10.352, 9.23], [5.989, 4.556, 10.918], [10.106, 4.981, 15.446], [3.154, 1.617, 14.052], [1.199, 3.122, 10.461], [5.224, 0.85, 7.247], [3.758, 9.966, 8.932], [10.386, 3.406, 15.832], [3.369, 4.268, 11.367], [0.204, 5.249, 5.438], [0.657, 6.54, 7.676], [2.415, 9.641, 9.82], [5.748, 2.313, 6.726], [9.1, 0.882, 10.539], [6.513, 0.474, 18.59], [8.476, 4.114, 19.156], [7.958, 2.145, 24.469], [0.774, 0.453, 18.522], [1.523, 7.537, 14.31], [5.138, 4.185, 20.393], [4.877, 7.355, 20.368], [3.642, 0.766, 19.124], [7.167, 3.513, 16.089], [2.708, 5.65, 24.463], [7.556, 8.843, 18.838], [10.4, 2.148, 24.412], [0.601, 3.241, 18.456], [7.96, 5.644, 24.464], [2.702, 9.149, 24.466], [10.354, 7.401, 22.455], [9.105, 7.397, 24.042], [3.336, 6.763, 15.002], [6.518, 9.145, 22.942], [8.893, 1.965, 20.471], [9.106, 0.394, 24.044], [5.116, 6.085, 18.701], [7.631, 3.892, 22.652], [7.086, 0.558, 15.305], [6.316, 5.721, 20.862], [3.852, 0.396, 24.042], [5.104, 0.395, 22.457], [7.633, 0.393, 22.656], [2.388, 5.504, 19.451], [5.104, 7.394, 22.455], [3.852, 7.398, 24.039], [3.854, 3.897, 24.043], [10.349, 0.423, 20.413], [5.878, 3.487, 18.537], [0.948, 2.168, 20.844], [1.268, 5.65, 22.936], [8.826, 9.68, 14.925], [5.477, 8.76, 18.044], [6.518, 5.644, 22.941], [7.632, 7.396, 22.654], [5.104, 3.896, 22.459], [10.355, 0.396, 22.456], [6.4, 9.008, 20.632], [10.401, 5.649, 24.409], [2.448, 9.598, 19.104], [8.984, 9.795, 19.621], [7.963, 6.981, 18.794], [2.382, 7.4, 22.648], [2.383, 0.4, 22.65], [0.79, 5.346, 20.561], [6.517, 2.142, 22.942], [7.535, 2.282, 19.049], [1.266, 9.15, 22.936], [6.074, 2.17, 20.74], [5.169, 0.254, 20.274], [10.396, 9.15, 24.411], [1.269, 2.148, 22.938], [2.707, 2.149, 24.468], [10.316, 8.452, 14.693], [1.212, 9.448, 20.688], [5.933, 6.511, 16.12], [0.973, 5.842, 15.431], [5.143, 9.145, 24.409], [9.105, 3.894, 24.039], [5.149, 2.145, 24.416], [5.151, 5.649, 24.415], [7.953, 9.146, 24.474], [2.383, 3.898, 22.652], [3.722, 5.753, 20.908], [10.171, 3.663, 20.319], [10.355, 3.894, 22.453], [3.119, 0.132, 15.55], [8.332, 2.392, 15.066], [4.009, 7.162, 17.054], [8.957, 5.68, 16.276], [4.908, 9.193, 15.458], [9.932, 0.686, 15.651], [7.803, 9.157, 16.718], [3.685, 3.017, 17.51], [3.904, 9.182, 20.524], [5.884, 6.977, 14.05], [6.0, 10.162, 16.621], [3.901, 3.824, 15.575], [2.691, 4.666, 14.189], [2.794, 5.19, 17.505], [8.824, 1.839, 17.551], [2.842, 9.255, 11.308], [4.712, 5.148, 13.252], [2.845, 7.484, 19.048], [0.247, 1.832, 17.268], [0.548, 1.107, 12.154], [2.595, 9.274, 16.981], [2.051, 1.616, 16.482], [9.705, 4.691, 13.839], [3.35, 3.661, 19.562], [7.27, 5.39, 17.662], [2.691, 9.267, 13.884]]}, "run_times": ["melt and quench of 2 cells with the learned potential PET-MAD, 64 runs (169 atoms): 2,095 to 5,695 s each on 4 vCPUs (AMD EPYC, Intel Xeon).", "r²SCAN relaxation, 127 runs (169 atoms): 546 to 6,864 s each on 16 vCPUs (AMD EPYC, Intel Xeon).", "HSE06 single point, 4 runs (169 atoms): 672 to 1,962 s each on 16 vCPUs (AMD EPYC, Intel Xeon).", "r²SCAN relaxation, with no result as it passed its time limit: 21,604 s on 16 vCPUs (Intel Xeon)."]}